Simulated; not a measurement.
{"formula": "Ta3O8", "space_group": "Pmma", "property": "relaxed structure and formation energy", "method": {"name": "r²SCAN", "program": "dft", "known_error": "On oxides and halides in our tests, it missed measured formation enthalpies by 0.07 eV per atom and volumes by 1% on average. Its competing phases and elements may have used one too. Put on one zero, their energies agreed within 0.13 meV per atom in nine of ten, but about one magnetic run in fifty ended in another state."}, "notes": ["A learned potential took the relaxation's first steps, and DFT finished it. No distortion of lower symmetry was looked for, except any that an order of spins or orbitals brings, so the crystal may be unstable against one.", "The values with spin–orbit coupling rest on a further run, with no atom moved and the spins started along c. All the others leave it out.", "The hull is built from a list of measured and predicted phases of these elements, in the same method. Most of those were relaxed by a learned potential and then loosely by DFT, which in a few left the potential's cell as it was.", "In our tests the cohesive energies of 22 transition metals missed by 0.4 eV per atom on average, and a compound carries its elements' errors in proportion.", "The states at the Fermi level are averaged over about 0.1 eV.", "A label such as Ta1 counts that element's sites, in the structure's order.", "The formation energy is relative to bcc Ta and O₂ molecules.", "Our list of phases has no other structure of this formula, so none was compared.", "Without a U, r²SCAN can turn an insulating oxide or halide with moments into a metal.", "r²SCAN can give a metal moments that are too large, or that the real one lacks, and can choose the wrong order."], "caution": "Some of these results are doubtful; see the notes after them.", "values": {"formation_energy_eV_per_atom": -2.861, "energy_above_hull_meV_per_atom": 91, "cohesive_energy_eV_per_atom": 7.1, "band_gap_eV": 0.0, "states_at_fermi_level_per_eV_per_atom": 0.24, "unenhanced_sommerfeld_coefficient_mJ_per_K2_per_mol_of_atoms": 0.56, "density_g_per_cm3": 7.54, "volume_Å3_per_atom": 13.44, "magnetic_order": "ferromagnetic", "kind_of_order_is_decided_in_this_method": false, "net_moment_μB_per_formula_unit": 1.0, "formation_energy_with_spin_orbit_eV_per_atom": -2.856, "band_gap_with_spin_orbit_eV": 0.0, "states_at_fermi_level_with_spin_orbit_per_eV_per_atom": 0.24, "dimensions_of_bonding": 3, "is_polar": false, "nearest_neighbours_Å": {"Ta–O": 1.9}, "neighbours": {"Ta1, Ta3 and Ta4": "6 O at 1.90 to 2.11 Å [TaO₆ octahedron, uneven bonds, angles 71 to 110°]", "Ta2": "7 O at 1.94 to 2.12 Å [TaO₇ pentagonal bipyramid]", "O1, O3, O4, O9 and O10": "2 Ta at 1.94 to 1.95 Å (174 to 180° apart)", "O2, O6 and O8": "3 Ta at 2.03 to 2.12 Å", "O5 and O7": "2 Ta at 1.90 to 1.91 Å (152 to 154° apart)"}, "shortest_distances_of_other_pairs_Å": {"Ta–Ta": 3.31}, "lowest_mixture_of_other_formulas": [{"formula": "Ta2O5", "space_group": "C2/c", "share_of_atoms": 0.955, "formation_energy_eV_per_atom": -3.09, "structure_is_by_analogy": true}, {"formula": "O2", "space_group": "C2/m", "share_of_atoms": 0.045, "formation_energy_eV_per_atom": -0.028, "structure_is_from": "the Materials Project"}], "energy_above_that_mixture_meV_per_atom": 91}, "measured": ["Measured: volume 13.02 Å³/atom (diffraction)."], "structure": {"cell": {"a": 16.848, "b": 3.886, "c": 9.03}, "sites": [["Ta", "2e", 0.25, 0, 0.0584], ["Ta", "2e", 0.25, 0, 0.6915], ["Ta", "4i", 0.0596, 0, 0.8142], ["Ta", "4i", 0.1296, 0, 0.4011], ["O", "2a", 0, 0, 0], ["O", "2e", 0.25, 0, 0.4636], ["O", "2f", 0.25, 0.5, 0.0495], ["O", "2f", 0.25, 0.5, 0.6974], ["O", "4i", 0.0218, 0, 0.3338], ["O", "4i", 0.132, 0, 0.6254], ["O", "4i", 0.1673, 0, 0.2011], ["O", "4i", 0.175, 0, 0.88], ["O", "4j", 0.0613, 0.5, 0.8258], ["O", "4j", 0.129, 0.5, 0.4125]], "relaxed_in": "r²SCAN", "before_relaxation": {"source": "a calculated one from the Alexandria database", "space_group": "Pmma", "cell": {"a": 17.018, "b": 3.919, "c": 9.122}, "sites": [["Ta", "2e", 0.25, 0, 0.0586], ["Ta", "2e", 0.25, 0, 0.6919], ["Ta", "4i", 0.0592, 0, 0.8152], ["Ta", "4i", 0.13, 0, 0.4013], ["O", "2a", 0, 0, 0], ["O", "2e", 0.25, 0, 0.4642], ["O", "2f", 0.25, 0.5, 0.0491], ["O", "2f", 0.25, 0.5, 0.6977], ["O", "4i", 0.0225, 0, 0.3314], ["O", "4i", 0.1321, 0, 0.6257], ["O", "4i", 0.1682, 0, 0.2025], ["O", "4i", 0.1749, 0, 0.8802], ["O", "4j", 0.062, 0.5, 0.8234], ["O", "4j", 0.1277, 0.5, 0.4133]]}}, "notes_on_the_results": {"notes": ["The relaxed crystal is itself among the listed phases, one from the Materials Project, and the Materials Project or the COD lists a sample in its space group. But such lists sometimes leave out a sample's hydrogen, and with so much oxygen that one may really be a hydrate or a hydroxide, so this crystal needn't have been made.", "The magnetic order is undecided, since the lowest states are too close to rank with confidence.", "Its Fermi level lies about 0.5 eV below a gap of about 2.7 eV, with 4 holes between them for every 44 atoms."]}, "run_times": {"relaxation_and_ground_state": ["The learned potential PET-MAD, first guess at the structure, which DFT may not use (44 atoms): 15 s on 4 vCPUs (Intel Xeon).", "r²SCAN single point, 9 runs (44 atoms): from 23 s (36 k-points, light settings) to 3.9 min (144 k-points, spin-polarised) on 4 vCPUs, summing to 13 min.", "r²SCAN single point, 11 runs (spin-polarised): from 15 s (44 atoms, 36 k-points, light settings) to 2.2 min (44 atoms, 144 k-points) on 16 vCPUs, summing to 7.2 min.", "r²SCAN single point (44 atoms, 36 k-points, spin-polarised, light settings): 5 s on one H100 GPU.", "r²SCAN relaxation, 2 runs (44 atoms, spin-polarised, 6 steps): 1.9 min (80 k-points) and 3.3 min (144 k-points) on 16 vCPUs.", "r²SCAN single point with band energies, 2 runs (44 atoms, 144 k-points, spin-polarised): 57 s (bands at 22 k-points) and 2.3 min (bands at 108 k-points) on 16 vCPUs.", "r²SCAN single point with density of states (44 atoms, 32 k-points, 256-point k-mesh for the density of states, spin-polarised): 41 s on 16 vCPUs (AMD EPYC).", "r²SCAN+SOC single point with density of states (44 atoms, 32 k-points, 256-point k-mesh for the density of states): 29 min on 16 vCPUs (AMD EPYC).", "Together these used 13 vCPU-hours and 5 s of an H100."]}}